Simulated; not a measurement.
{"formula": "Ti2IBr3", "space_group": "Pmn2_1", "property": "electric field gradients and quadrupole couplings", "method": {"name": "r²SCAN+U+rVV10 (U = 1.4 eV on Ti)", "program": "dft", "known_error": "In our tests on 74 crystals, none a known magnet or with a U, 83 quadrupole couplings lay typically 10% from the measured ones, but small ones can be far off, and in four salts with nearly degenerate d orbitals Fe's Mössbauer splittings were mostly 1.6 to 3 times too large."}, "notes": ["The gradients are for atoms at rest. Vzz is the tensor's principal value of largest size. A coupling is the size of eQVzz/h, for the isotope's tabulated quadrupole moment Q (Stone, IAEA, INDC(NDS)-0833, 2021). A site's number counts its element's sites in the structure's order.", "Spin–orbit coupling is left out, which can move the gradients at and beside I. In our tests it moved some heavy elements' by next to nothing, and Bi's in Bi₂Se₃ by over half.", "The gradients are those of the magnetic state, whose order, uneven filling of the orbitals or slight distortion can give a site a gradient or an asymmetry that the structure's symmetry forbids. Where it makes a site's atoms differ, the largest is given. An NQR line leaves out the hyperfine field of that order, which would split it.", "The remaining notes are on the crystal's structure and ground state.", "In our tests on five chlorides and bromides, the gap in r²SCAN with a U was up to 1.5 eV too narrow.", "r²SCAN+U+rVV10 can choose the wrong magnetic order, or give one to a crystal that really has none."], "caution": "Some of these results are doubtful; see the notes after them.", "structure": {"cell": {"a": 3.977, "b": 6.868, "c": 12.925}, "sites": [["Ti", "2a", 0, -0.0864, -0.0022], ["Ti", "2a", 0, 0.5801, 0.5], ["I", "2a", 0, 0.9181, 0.6344], ["Br", "2a", 0, 0.2517, 0.3832], ["Br", "2a", 0, 0.251, 0.8857], ["Br", "2a", 0, 0.5849, 0.1149]], "relaxed_in": "r²SCAN+U+rVV10 (U = 1.4 eV on Ti)", "starting_structure": "a calculated one from the Open Quantum Materials Database"}, "values": {"sites": {"Ti1": {"Vzz_1e21_V_per_m2": 4.35, "asymmetry": 0.41, "isotope": "49Ti", "quadrupole_coupling_size_MHz": 26.0, "highest_NQR_line_MHz": 5.47}, "Ti2": {"Vzz_1e21_V_per_m2": 4.41, "asymmetry": 0.26, "isotope": "49Ti", "quadrupole_coupling_size_MHz": 26.4, "highest_NQR_line_MHz": 5.61}, "I": {"Vzz_1e21_V_per_m2": -3.62, "asymmetry": 0.92, "isotope": "127I", "quadrupole_coupling_size_MHz": 60.1, "highest_NQR_line_MHz": 16.1}, "Br1": {"Vzz_1e21_V_per_m2": -2.28, "asymmetry": 0.31, "Vzz_axis": "along c", "isotope": "79Br", "quadrupole_coupling_size_MHz": 17.0, "highest_NQR_line_MHz": 8.65}, "Br2": {"Vzz_1e21_V_per_m2": -2.69, "asymmetry": 0.29, "Vzz_axis": "along c", "isotope": "79Br", "quadrupole_coupling_size_MHz": 20.1, "highest_NQR_line_MHz": 10.2}, "Br3": {"Vzz_1e21_V_per_m2": 1.55, "asymmetry": 0.79, "Vzz_axis": "at 78° to its shortest bond (to Ti)", "isotope": "79Br", "quadrupole_coupling_size_MHz": 11.6, "highest_NQR_line_MHz": 6.36}}}, "ground_state": {"method": "r²SCAN+U+rVV10", "program": "dft", "energy_above_hull_meV_per_atom": 11, "magnetic_order": "antiferromagnetic"}, "notes_on_the_results": {"notes": ["By Löwdin's projections, Br1's p orbital along the axis of Vzz holds 1.84 electrons, and the two across it 1.82 each on average; Br2's p orbital along the axis of Vzz holds 1.85 electrons, and the two across it 1.82 each on average; Br3's p orbital along the axis of Vzz holds 1.82 electrons, and the two across it 1.83 each on average. These counts move charge from anions to cations, so they compare only between sites with like neighbours, and to about 0.03 electron. In our tests an imbalance of under 0.2 electron followed the gradient poorly.", "Where the asymmetry is near 1, Vzz's sign and axis say little.", "The remaining notes are on the crystal's structure and ground state.", "The crystal's relaxation moved far from the starting structure.", "The electrons with a U may settle in several states, and this is the lowest that a search found in this cell."]}, "run_times": {"this_property": ["r²SCAN+U+rVV10 single point with electric field gradients (24 atoms, 60 k-points, spin-polarised): 1.7 min on 16 vCPUs (Intel Xeon).", "r²SCAN+U+rVV10 single point (24 atoms, 60 k-points, spin-polarised): 54 s on 16 vCPUs (AMD EPYC).", "Together these used 41 vCPU-minutes."]}}